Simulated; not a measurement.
{"series": "Ions by the loss of O from SO2Fₙ, in the gas", "what_changes": "the number of F ligands, n", "about": "These values are gathered from the members' own records, and the series may have further members that aren't given here. A pair of members is compared in the methods that have both. The methods disagree on it if two put it in opposite orders, each by more than any stated margin, and it's otherwise too close to tell if one is within that margin. Signs are counted likewise. A percentage is null where the mean size is within the margin. Agreement between methods doesn't show that they're right.", "quantities": [{"quantity": "the threshold at 0 K of dissociative attachment, with the electron on what is lost, in eV", "methods_and_checks": ["A threshold is the least energy that an electron has to bring for the parts at rest, with no barrier or resonance calculated, and a negative one means that the step gives out energy. Single points in PySCF, in a triple-zeta basis with diffuse functions (quadruple zeta for CCSD(T)), on ωB97X-D3(BJ) structures, with a shared spin–orbit shift and, unless the value is vertical, zero-point energy. A member may never have been made. Each ion has the lowest form that any start reached. Other isomers weren't searched for, and may lie lower. Thresholds of attachment aren't checked against measurements."], "members": [{"member": "e⁻ + SO2 → SO + O⁻", "ωB97M-V": 4.05, "PBE0-D3(BJ)": 3.94, "r²SCAN-D4": 3.93, "B2GP-PLYP-D3(BJ)": 4.0, "CCSD(T)": 4.12}, {"member": "e⁻ + SO2F → SOF + O⁻", "ωB97M-V": 2.12, "PBE0-D3(BJ)": 2.31, "r²SCAN-D4": 2.41, "B2GP-PLYP-D3(BJ)": 2.18, "CCSD(T)": 2.22}, {"member": "e⁻ + SO2F2 → SOF2 + O⁻", "ωB97M-V": 2.62, "PBE0-D3(BJ)": 2.81, "r²SCAN-D4": 2.81, "B2GP-PLYP-D3(BJ)": 2.69, "CCSD(T)": 2.78}], "agreement": {"margin": 0.05, "all methods": {"on_each_member's_sign": {"agree": 3, "disagree": 0}, "on_each_pair's_order": {"agree": 3, "disagree": 0}}, "PBE0-D3(BJ) against ωB97M-V": {"on_each_member's_sign": {"agree": 3, "disagree": 0}, "on_each_pair's_order": {"agree": 3, "disagree": 0}, "mean_difference": 0.09, "mean_absolute_difference_as_percent_of_the_mean_size": 5.6, "mean_absolute_difference_in_changes_between_members_as_percent_of_their_mean_size": 15.5}, "r²SCAN-D4 against ωB97M-V": {"on_each_member's_sign": {"agree": 3, "disagree": 0}, "on_each_pair's_order": {"agree": 3, "disagree": 0}, "mean_difference": 0.12, "mean_absolute_difference_as_percent_of_the_mean_size": 6.8, "mean_absolute_difference_in_changes_between_members_as_percent_of_their_mean_size": 21.2}, "B2GP-PLYP-D3(BJ) against ωB97M-V": {"on_each_member's_sign": {"agree": 3, "disagree": 0}, "on_each_pair's_order": {"agree": 3, "disagree": 0}, "mean_difference": 0.0267, "mean_absolute_difference_as_percent_of_the_mean_size": 2.0, "mean_absolute_difference_in_changes_between_members_as_percent_of_their_mean_size": 6.2}, "CCSD(T) against ωB97M-V": {"on_each_member's_sign": {"agree": 3, "disagree": 0}, "on_each_pair's_order": {"agree": 3, "disagree": 0}, "mean_difference": 0.11, "mean_absolute_difference_as_percent_of_the_mean_size": 3.8, "mean_absolute_difference_in_changes_between_members_as_percent_of_their_mean_size": 4.7}}}, {"quantity": "the threshold at 0 K of dissociative ionisation, in eV", "methods_and_checks": ["A threshold is the least energy that an electron has to bring for the parts at rest, with no barrier or resonance calculated, and a negative one means that the step gives out energy. Single points in PySCF, in a triple-zeta basis with diffuse functions (quadruple zeta for CCSD(T)), on ωB97X-D3(BJ) structures, with a shared spin–orbit shift and, unless the value is vertical, zero-point energy. A member may never have been made. Each ion has the lowest form that any start reached. Other isomers weren't searched for, and may lie lower. The check that follows covers only the members that are marked as within it. On 16 measured thresholds of dissociative ionisation (of halomethanes, three hydrides and three carbonyls), ωB97M-V is off by a mean of 0.25 eV (2.1%), which passes the limit of 3% that was set beforehand, as do its trends."], "members": [{"member": "e⁻ + SO2 → SO⁺ + O + 2 e⁻", "ωB97M-V": 15.82, "PBE0-D3(BJ)": 15.84, "r²SCAN-D4": 15.99, "B2GP-PLYP-D3(BJ)": 15.69, "CCSD(T)": 15.77}, {"member": "e⁻ + SO2F → SOF⁺ + O + 2 e⁻", "ωB97M-V": 13.33, "PBE0-D3(BJ)": 13.64, "r²SCAN-D4": 13.84, "B2GP-PLYP-D3(BJ)": 13.36, "CCSD(T)": 13.33}, {"member": "e⁻ + SO2F2 → SOF2⁺ + O + 2 e⁻", "ωB97M-V": 16.26, "PBE0-D3(BJ)": 16.18, "r²SCAN-D4": 16.19, "B2GP-PLYP-D3(BJ)": 16.28, "CCSD(T)": 16.37}], "agreement": {"margin": 0.05, "all methods": {"on_each_member's_sign": {"agree": 3, "disagree": 0}, "on_each_pair's_order": {"agree": 3, "disagree": 0}}, "PBE0-D3(BJ) against ωB97M-V": {"on_each_member's_sign": {"agree": 3, "disagree": 0}, "on_each_pair's_order": {"agree": 3, "disagree": 0}, "mean_difference": 0.0833, "mean_absolute_difference_as_percent_of_the_mean_size": 0.9, "mean_absolute_difference_in_changes_between_members_as_percent_of_their_mean_size": 13.3}, "r²SCAN-D4 against ωB97M-V": {"on_each_member's_sign": {"agree": 3, "disagree": 0}, "on_each_pair's_order": {"agree": 3, "disagree": 0}, "mean_difference": 0.203, "mean_absolute_difference_as_percent_of_the_mean_size": 1.7, "mean_absolute_difference_in_changes_between_members_as_percent_of_their_mean_size": 19.8}, "B2GP-PLYP-D3(BJ) against ωB97M-V": {"on_each_member's_sign": {"agree": 3, "disagree": 0}, "on_each_pair's_order": {"agree": 3, "disagree": 0}, "mean_difference": -0.0267, "mean_absolute_difference_as_percent_of_the_mean_size": 0.4, "mean_absolute_difference_in_changes_between_members_as_percent_of_their_mean_size": 5.5}, "CCSD(T) against ωB97M-V": {"on_each_member's_sign": {"agree": 3, "disagree": 0}, "on_each_pair's_order": {"agree": 3, "disagree": 0}, "mean_difference": 0.02, "mean_absolute_difference_as_percent_of_the_mean_size": 0.4, "mean_absolute_difference_in_changes_between_members_as_percent_of_their_mean_size": 5.5}}}, {"quantity": "the threshold at 0 K of dissociative attachment, with the electron on what remains, in eV", "methods_and_checks": ["A threshold is the least energy that an electron has to bring for the parts at rest, with no barrier or resonance calculated, and a negative one means that the step gives out energy. Single points in PySCF, in a triple-zeta basis with diffuse functions (quadruple zeta for CCSD(T)), on ωB97X-D3(BJ) structures, with a shared spin–orbit shift and, unless the value is vertical, zero-point energy. A member may never have been made. Each ion has the lowest form that any start reached. Other isomers weren't searched for, and may lie lower. Thresholds of attachment aren't checked against measurements."], "members": [{"member": "e⁻ + SO2 → SO⁻ + O", "ωB97M-V": 4.39, "PBE0-D3(BJ)": 4.25, "r²SCAN-D4": 4.43, "B2GP-PLYP-D3(BJ)": 4.36, "CCSD(T)": 4.43}, {"member": "e⁻ + SO2F → SOF⁻ + O", "ωB97M-V": 2.25, "PBE0-D3(BJ)": 2.46, "r²SCAN-D4": 2.74, "B2GP-PLYP-D3(BJ)": 2.27, "CCSD(T)": 2.26}, {"member": "e⁻ + SO2F2 → SOF2⁻ + O", "ωB97M-V": 2.98, "PBE0-D3(BJ)": 2.97, "r²SCAN-D4": 3.03, "B2GP-PLYP-D3(BJ)": 2.87, "CCSD(T)": 3.12}], "agreement": {"margin": 0.05, "all methods": {"on_each_member's_sign": {"agree": 3, "disagree": 0}, "on_each_pair's_order": {"agree": 3, "disagree": 0}}, "PBE0-D3(BJ) against ωB97M-V": {"on_each_member's_sign": {"agree": 3, "disagree": 0}, "on_each_pair's_order": {"agree": 3, "disagree": 0}, "mean_difference": 0.02, "mean_absolute_difference_as_percent_of_the_mean_size": 3.7, "mean_absolute_difference_in_changes_between_members_as_percent_of_their_mean_size": 16.4}, "r²SCAN-D4 against ωB97M-V": {"on_each_member's_sign": {"agree": 3, "disagree": 0}, "on_each_pair's_order": {"agree": 3, "disagree": 0}, "mean_difference": 0.193, "mean_absolute_difference_as_percent_of_the_mean_size": 6.0, "mean_absolute_difference_in_changes_between_members_as_percent_of_their_mean_size": 21.0}, "B2GP-PLYP-D3(BJ) against ωB97M-V": {"on_each_member's_sign": {"agree": 3, "disagree": 0}, "on_each_pair's_order": {"agree": 3, "disagree": 0}, "mean_difference": -0.04, "mean_absolute_difference_as_percent_of_the_mean_size": 1.7, "mean_absolute_difference_in_changes_between_members_as_percent_of_their_mean_size": 6.1}, "CCSD(T) against ωB97M-V": {"on_each_member's_sign": {"agree": 3, "disagree": 0}, "on_each_pair's_order": {"agree": 3, "disagree": 0}, "mean_difference": 0.0633, "mean_absolute_difference_as_percent_of_the_mean_size": 2.0, "mean_absolute_difference_in_changes_between_members_as_percent_of_their_mean_size": 6.1}}}]}